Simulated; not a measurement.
{"formula": "SrSiTeO6", "space_group": "P312", "property": "Seebeck coefficient against doping and temperature", "of": {"carriers": "electrons"}, "method": {"name": "Boltzmann equation at a constant relaxation time, on r²SCAN's bands with spin–orbit coupling", "program": "The DFT code and BoltzTraP2 26.3.1", "known_error": "In our only tests with gaps over 1 eV in r²SCAN, on three oxides and TiCoSb, whose gaps reach 2.2 eV, it fell short of all 14 measured coefficients, typically by a third."}, "notes": ["BoltzTraP2 interpolated the bands from 76 k-points that symmetry leaves distinct, and misses further points near the edges by about 1 meV.", "Each mass is that of one parabolic band with as many electrons and the same conductivity or Seebeck coefficient.", "The values without an axis are for grains of all orientations side by side.", "While one sign of carrier conducts, the coefficient depends on how the relaxation time changes with energy, and not on its length. The second set of values has scattering in proportion to the density of states, which in doped crystals missed measurements by more, nearly always falling short, and sometimes had the wrong sign.", "The highest power factor is sought among the dopings of 10¹⁷ to 10²¹ per cm³ that give the coefficient the carriers' own sign, and leave the Fermi level within 0.5 eV of the gap.", "Doping only moves the Fermi level in the static crystal's bands, which is crude at 10²¹ per cm³. Phonon drag and polarons are left out, and whether the crystal can be so doped or so heated isn't calculated.", "The remaining notes are on the crystal's structure and ground state.", "The gap in r²SCAN is typically 20 to 30% too narrow, by our tests."], "values": {"net_doping_per_cm3": [1e+18, 1e+19, 1e+20, 1e+21], "seebeck_coefficient_microvolt_per_K": {"300 K": [-421, -230, -79, -20], "600 K": [-514, -318, -141, -40], "900 K": [-570, -373, -187, -59]}, "seebeck_coefficient_with_scattering_by_density_of_states_microvolt_per_K": {"300 K": [-368, -182, -47, 5], "600 K": [-458, -264, -93, 4], "900 K": [-510, -313, -129, -2]}, "seebeck_coefficient_by_axis_microvolt_per_K": {"a": {"300 K": [-422, -230, -79, -22], "600 K": [-515, -319, -142, -44], "900 K": [-572, -375, -189, -65]}, "c": {"300 K": [-420, -228, -77, -11], "600 K": [-510, -314, -136, -21], "900 K": [-562, -365, -177, -32]}}, "conductivity_over_relaxation_time_1e18_per_ohm_m_s": {"300 K": [0.049, 0.49, 4.5, 29], "600 K": [0.046, 0.45, 4.3, 28], "900 K": [0.042, 0.42, 4.0, 27]}, "conductivity_over_relaxation_time_by_axis_1e18_per_ohm_m_s": {"a": {"300 K": [0.058, 0.57, 5.3, 36], "600 K": [0.054, 0.54, 5.1, 35], "900 K": [0.05, 0.5, 4.8, 34]}, "c": {"300 K": [0.032, 0.31, 2.8, 15], "600 K": [0.029, 0.29, 2.7, 14], "900 K": [0.026, 0.26, 2.4, 13]}}, "fermi_level_above_the_conduction_band_bottom_eV": {"300 K": [-0.06, 0.01, 0.13, 0.48], "600 K": [-0.18, -0.06, 0.11, 0.47], "900 K": [-0.32, -0.14, 0.07, 0.45]}, "conductivity_mass_in_electron_masses": {"300 K": [0.58, 0.58, 0.63, 0.96], "600 K": [0.62, 0.62, 0.66, 0.99], "900 K": [0.67, 0.67, 0.71, 1.0]}, "seebeck_mass_in_electron_masses": {"300 K": [0.57, 0.57, 0.59, 0.67], "600 K": [0.59, 0.59, 0.6, 0.68], "900 K": [0.6, 0.6, 0.62, 0.67]}, "highest_power_factor_over_relaxation_time_1e10_W_per_m_K2_s": {"300 K": 3.1, "600 K": 8.5, "900 K": 15}, "doping_at_that_power_factor_per_cm3": {"300 K": 4e+19, "600 K": 1e+20, "900 K": 2e+20}, "seebeck_coefficient_at_that_power_factor_microvolt_per_K": {"300 K": -137, "600 K": -138, "900 K": -144}, "gap_of_these_bands_eV": 4.27}, "structure": {"cell": {"a": 4.952, "c": 5.44}, "sites": [["Sr", "1a", 0, 0, 0], ["Si", "1d", "1/3", "2/3", 0.5], ["Te", "1f", "2/3", "1/3", 0.5], ["O", "6l", 0.0187, 0.3912, 0.6915]], "relaxed_in": "r²SCAN", "starting_structure": "a calculated one, made by putting other elements into a structure from the Materials Project or the Crystallography Open Database and relaxing it with the learned potential PET-OMat"}, "ground_state": {"method": "r²SCAN", "program": "dft", "energy_above_hull_meV_per_atom": 9, "magnetic_order": "none"}, "notes_on_the_results": {"notes": ["The bands have a gap of 4.27 eV, against a gap of 4.27 eV without spin–orbit coupling.", "Within 0.3 eV of their bottom, the conduction bands have minima at Γ (one valley)."]}, "run_times": {"this_property": ["r²SCAN+SOC single point with band energies, 2 runs (9 atoms, 81 k-points, bands at 55 k-points): 14 to 16 s each on 16 vCPUs (Intel Xeon).", "r²SCAN+SOC single point with band energies (9 atoms, 81 k-points, bands at 6 k-points): 26 s on 4 vCPUs (Intel Xeon).", "BoltzTraP2, band interpolation and Boltzmann transport (9 atoms, 18 bands, 76 irreducible k-points): 12 s on 4 vCPUs (AMD EPYC).", "BoltzTraP2, band interpolation and search for valleys (9 atoms, 18 bands, 76 irreducible k-points): 3 s on 4 vCPUs (AMD EPYC).", "Together these used 11 vCPU-minutes."]}}